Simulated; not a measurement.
{"title": "Diffusion of C through NiSi₂, as an interstitial", "series": ["C in silicides, between the sites", "Light impurities in NiSi₂, between the sites"], "method": "Plane-wave PAW DFT in VASP 6.6.1, in a neutral periodic cell of the ideal crystal, of fixed size, with no spin–orbit coupling. The supercells have no spin, though PBEsol tested the guest's main structures for a moment. The learned potentials PET-MAD-S 1.6 and PET-OMat-S 1.0 proposed structures and shaped the optimiser's steps, and give none of the values. r²SCAN relaxed them with quicker settings: a coarse 2×2×2 k-mesh, a smearing of 0.2 eV, a cutoff of 400 eV, and softer PAW datasets, some with fewer semicore shells. Those also gave the guest's force constants, by central differences with the host held still. Its final energies are single points at 500 eV, with the recommended or harder datasets, on a 4×4×4 mesh in the coarse mesh's density (Harris's energy), extrapolated from a smearing of 0.1 eV to none. For those each structure was given any symmetry that it had within 0.1 Å, and stretched to those datasets' lattice, which was relaxed at 800 eV. r²SCAN+rVV10, PBEsol and RPBE gave single points at those structures on the coarse mesh, stretched to each one's own lattice (for r²SCAN+rVV10 only to first order, by the pressure), and take r²SCAN's correction for the mesh and its force constants. Each relaxed its own gases and elements.", "search": "Between them the potentials found 11 forms and tried 95 paths. r²SCAN's runs on those that could matter numbered 11 for single points, 1 for relaxations and 2 for searches for saddles. Each new saddle that converged was followed down to its ends. Twenty random cases were searched again, harder and from another seed but with the same potentials. They gave no path that was over 0.02 eV (1%) lower. The guest may push out a host atom that stays near, but the crystal has no other defect. In a real film, grain boundaries are often much faster than the lattice.", "definitions": "A migration barrier is the highest saddle of the lowest path found on which the guest can travel without end in those directions, over its lowest form. Directions are on the conventional cell's three axes. The diffusivity is a lone interstitial's, from harmonic transition-state theory for each hop found, summed over the crystal's network of them. It counts only the guest's own vibrations, and leaves out the host's, tunnelling, recrossing, expansion, melting and changes of phase. The theory fails where a barrier is under a few kT, and an error of 0.1 eV is 0.75 decades at 400 °C. The activation energy and D₀ are those of the tangent to ln D against 1/kT. The permeability is the interstitials' steady flux times a film's thickness, with 1 bar of each named gas on one side and no guest on the other. It assumes a dilute solution, surfaces in equilibrium with the gases, and that no compound of the guest forms, so under a reactive gas it's only a coefficient, to be scaled down to the guest's real activity. A relaxation volume is the defect's swelling of the crystal at a fixed shape: the rise in the cell's pressure times its volume, over the bulk modulus for an even scaling of the perfect crystal. A free crystal's can differ much where the crystal is anisotropic or its atoms shift under pressure, and a small one even in sign. The strain energy is roughly what the even swelling would release, and hasn't been taken off.", "known_errors": "The main method was set against measurements of B, C, N or O in compounds: 1 of its activation energies was off by 8% (0.17 eV too high). That had too few cases for a verdict. Any other quantity here is unchecked. In tests, a still finer mesh moved barriers by up to 0.04 eV (3%) in eight cases, harder datasets at 600 eV by up to 0.01 eV (1%) in six, and a self-consistent density by as much in five. The fine mesh's own correction can be 0.2 eV (about 10%), so the path that the coarse one chose may not be quite the lowest. The cell's size wasn't tested. Relaxation volumes come from the coarse mesh, and were up to 12% off for five interstitials, and probably about 20% for copper's vacancy, though one doubtful test gave 50%. A hop that seemed to lie well under the highest had only one single point, which can miss its top.", "host": {"name": "NiSi₂", "structure": "fluorite", "space_group": "Fm-3m (225)", "r²SCAN lattice constants, Å": [5.385, 5.385, 5.385], "r²SCAN bulk modulus, under a uniform stretch with no relaxation, GPa": 159, "supercell": "192 sites, about 15 Å or more from their images", "formation energy, eV per atom": {"r²SCAN": -0.35, "r²SCAN+rVV10": -0.36, "PBEsol": -0.45, "RPBE": -0.31}, "r²SCAN mean Bader charges, e": {"Ni": -1.01, "Si": 0.51}}, "traps": "In r²SCAN, the Ni vacancy binds this guest by 1.58 eV. In r²SCAN, the Si vacancy binds this guest by 0.70 eV. That vacancy isn't a plain one: with the guest a host atom takes another element's site. With vacancies in equilibrium, r²SCAN has at most about 10^-3 of the guests as interstitials at 400 °C. So a measured diffusivity would be that much lower, unless the guest moves faster with vacancies, which wasn't calculated. Such traps lower the effective diffusivity, but not the steady permeation by interstitials.", "values": {"migration barrier in all three dimensions, eV": {"static": {"r²SCAN": 0.53, "r²SCAN+rVV10": 0.54, "PBEsol": 0.49, "RPBE": 0.43}, "with zero-point energies": {"r²SCAN": 0.5, "r²SCAN+rVV10": 0.52, "PBEsol": 0.47, "RPBE": 0.41}}, "agreement": "r²SCAN, r²SCAN+rVV10, PBEsol and RPBE put the lowest static barrier from 0.43 to 0.54 eV, a spread of 21% of r²SCAN's value.", "diffusivity": {"log₁₀ D, with D in m²/s": {"100 °C": {"r²SCAN": -13.8, "r²SCAN+rVV10": -13.8, "PBEsol": -13.2, "RPBE": -12.4}, "400 °C": {"r²SCAN": -10.6, "r²SCAN+rVV10": -10.7, "PBEsol": -10.3, "RPBE": -9.9}, "800 °C": {"r²SCAN": -9.2, "r²SCAN+rVV10": -9.2, "PBEsol": -8.9, "RPBE": -8.7}}, "activation energy at 400 °C, eV": {"r²SCAN": 0.52, "r²SCAN+rVV10": 0.53, "PBEsol": 0.49, "RPBE": 0.42}, "log₁₀ D₀ at 400 °C, with D₀ in m²/s": {"r²SCAN": -6.7, "r²SCAN+rVV10": -6.7, "PBEsol": -6.6, "RPBE": -6.7}}, "log₁₀ of the permeability, in atoms m⁻¹ s⁻¹": {"under CH₄ and H₂": {"100 °C": {"r²SCAN": -38.6, "r²SCAN+rVV10": -37.5, "PBEsol": -36.6, "RPBE": -35.1}, "400 °C": {"r²SCAN": -8.9, "r²SCAN+rVV10": -8.2, "PBEsol": -7.7, "RPBE": -6.9}, "800 °C": {"r²SCAN": 5.2, "r²SCAN+rVV10": 5.6, "PBEsol": 5.9, "RPBE": 6.4}}}}, "the lowest form, in r²SCAN": {"form": "The guest lies 1.33 Å from the nearest site, which is one of Si.", "guest's nearest atoms' distances, Å": {"Si": [1.78, 1.85, 1.85], "Ni": [1.91]}, "guest's Bader charge, e": -2.37, "guest's Bader volume, Å³": 13.4, "quanta of the guest's vibrations, meV": [57, 86, 103], "relaxation volume, Å³": 11.0, "strain energy of the fixed cell, eV": 0.02, "atoms around the guest (x y z from it, Å)": "Si 0.26 -1.24 -1.24; Si 0.07 1.65 -0.85; Si 0.07 -0.85 1.65; Ni -1.74 0.56 0.56; Si -0.18 1.84 1.84; Ni 1.44 -2.45 0.36; Ni 1.44 0.36 -2.45; Si 2.73 -0.99 -0.99; Si -2.80 -0.91 -0.91; Si 2.62 -0.95 1.73; Si 2.62 1.73 -0.95; Ni 1.27 0.46 3.10; Ni 1.27 3.10 0.46; Si -2.83 1.79 -0.95; Si -2.83 -0.95 1.79"}, "the highest saddle for travel in all three dimensions, in r²SCAN": {"on a hop in which": "the guest moves 1.25 Å", "form": "The guest lies 1.51 Å from the nearest site, which is one of Si.", "guest's nearest atoms' distances, Å": {"Si": [1.76, 1.76], "Ni": [2.12, 2.12]}, "guest's Bader charge, e": -2.12, "guest's Bader volume, Å³": 12.7, "quanta of the guest's vibrations across the path, meV": [51, 101], "relaxation volume, Å³": 10.0, "strain energy of the fixed cell, eV": 0.02, "atoms around the guest (x y z from it, Å)": "Si -0.48 -0.48 -1.62; Si -0.48 -0.48 1.62; Ni -1.90 0.94 0.00; Ni 0.94 -1.90 0.00; Si -0.48 2.22 1.38; Si 2.22 -0.48 1.38; Si 2.22 -0.48 -1.38; Si -0.48 2.22 -1.38; Ni 0.87 0.87 2.81; Ni 0.87 0.87 -2.81; Si 2.18 2.18 1.35; Si 2.18 2.18 -1.35; Si -3.19 -0.48 1.35; Si -0.48 -3.19 1.35; Si -0.48 -3.19 -1.35; Si -3.19 -0.48 -1.35"}, "path": {"about": "These hops can be repeated without end, with any steps between forms that differ by under 0.35 Å, which are taken to have no barrier and aren't listed. Energies here are r²SCAN's with the quicker settings, which can be 0.1 eV or more off, over form A, which is the lowest. A form with no energy wasn't fully relaxed in DFT, and its shape may be a learned potential's.", "forms": {"A": {"energy, eV": 0.0, "form": "The guest lies 1.33 Å from the nearest site, which is one of Si.", "guest's nearest atoms' distances, Å": {"Si": [1.78, 1.85, 1.85], "Ni": [1.91]}}}, "hops": [{"from": "A", "to": "A", "in which": "the guest moves 1.63 Å", "top, eV": 0.53}, {"from": "A", "to": "A", "in which": "the guest moves 1.25 Å", "top, eV": 0.56}]}, "run_times": ["a perfect crystal, relaxed in r²SCAN in VASP, 5 runs (1 to 3 atoms): 63 to 167 s each on 32 vCPUs (AMD EPYC, Intel Xeon).", "a perfect crystal, relaxed in PBEsol in VASP, 4 runs (1 to 3 atoms): 35 to 49 s each on 32 vCPUs (AMD EPYC, Intel Xeon).", "a perfect crystal, relaxed in RPBE in VASP, 4 runs (1 to 3 atoms): 33 to 74 s each on 32 vCPUs (AMD EPYC, Intel Xeon).", "a perfect crystal, relaxed in r²SCAN+rVV10 in VASP, 4 runs (1 to 3 atoms): 68 to 194 s each on 32 vCPUs (AMD EPYC, Intel Xeon).", "a reference gas, relaxed in r²SCAN in VASP, with its vibrations, 2 runs (2 to 5 atoms): 197 to 443 s each on 16 vCPUs (AMD EPYC).", "a reference gas, relaxed in PBEsol in VASP, with its vibrations, 2 runs (2 to 5 atoms): 195 to 223 s each on 16 vCPUs (AMD EPYC).", "a reference gas, relaxed in RPBE in VASP, with its vibrations, 2 runs (2 to 5 atoms): 90 to 269 s each on 16 vCPUs (AMD EPYC, Intel Xeon).", "a reference gas, relaxed in r²SCAN+rVV10 in VASP, with its vibrations, 2 runs (2 to 5 atoms): 550 to 2,214 s each on 16 vCPUs (AMD EPYC).", "single points in r²SCAN and r²SCAN+rVV10 in VASP, with Bader charges by critic2, and r²SCAN's levels on the fine mesh, 4 runs (192 to 193 atoms): 6,162 to 12,226 s each on 32 vCPUs (AMD EPYC).", "a PBEsol single point in VASP, on the coarse mesh, 4 runs (192 to 193 atoms): 1,613 to 2,699 s each on 16 vCPUs (AMD EPYC, Intel Xeon).", "a RPBE single point in VASP, on the coarse mesh, 4 runs (192 to 193 atoms): 2,890 to 3,687 s each on 16 vCPUs (AMD EPYC).", "a search with a learned potential, with no result as it ran out of memory: 38 s on 8 vCPUs (AMD EPYC).", "a search for forms and paths with the learned potential PET-MAD-S 1.6, which only proposes structures (193 atoms): 5,168 s on 32 vCPUs (AMD EPYC).", "a search for forms and paths with the learned potential PET-OMat-S 1.0, which only proposes structures (193 atoms): 2,801 s on 8 vCPUs (AMD EPYC).", "the choice of the next runs, with any further paths from the learned potential PET-MAD-S 1.6, 3 runs: 2 to 3 s each on 4 vCPUs (AMD EPYC, Intel Xeon).", "a r²SCAN single point in VASP, to screen a proposed structure, 11 runs (193 atoms): 2,448 to 5,509 s each on 16 vCPUs (AMD EPYC, Intel Xeon).", "a r²SCAN relaxation in VASP, with the guest's force constants (193 atoms): 8,982 s on 32 vCPUs (AMD EPYC).", "a r²SCAN search for a saddle in VASP, with the guest's force constants and a descent to its ends, 2 runs (193 atoms): 16,761 to 27,456 s each on 32 vCPUs (AMD EPYC).", "PBEsol single points in VASP, with and without spin, 2 runs (193 atoms): 3,903 to 5,977 s each on 16 vCPUs (AMD EPYC, Intel Xeon)."]}